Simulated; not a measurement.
{"formula": "Rb2SiH2F4", "space_group": "C2/m", "property": "effective masses", "method": {"name": "r²SCAN without spin–orbit coupling or phonons, as the bare bands' conductivity masses, averaged over each edge's carriers at 300 K", "program": "The DFT code and BoltzTraP2 26.3.1", "known_error": "We have no test on bands as narrow as its holes', whose masses depend strongly on the functional, and whose real carriers often hop as small polarons, while in our tests the electrons' masses of 12 semiconductors were 8% off HSE06's."}, "notes": ["A carrier's mass is the harmonic mean over directions.", "The distance to the next band is the least at one k-point, among the states within 0.1 eV of the edge.", "Coordinates of k are in the reciprocal axes of the conventional cell.", "The remaining notes are on the crystal's structure and ground state.", "The gap in r²SCAN is typically 20 to 30% too narrow, by our tests."], "structure": {"cell": {"a": 9.933, "b": 5.711, "c": 4.707, "beta": 92.63}, "sites": [["Rb", "4i", 0.3418, 0, 0.2929], ["Si", "2a", 0, 0, 0], ["H", "4i", 0.1156, 0, 0.7993], ["F", "8j", 0.0828, 0.2187, 0.2024]], "relaxed_in": "r²SCAN", "starting_structure": "a calculated one from the Alexandria database"}, "values": {"electron_mass_mₑ": 1.2, "electron_masses_by_direction_mₑ": {"along b": 0.95, "at 8° from the normal to the bc plane": 0.96, "at 8° from c": 2.8}, "electron_density_of_states_mass_mₑ": 2.0, "effective_density_of_conduction_states_at_300_K_per_cm3": 7.3e+19, "conduction_bottom_at": "near k = (0.96, 0, 0.2)", "distance_to_the_next_conduction_band_eV": 0.2, "hole_mass_mₑ": 8.6, "hole_masses_by_direction_mₑ": {"at 14° from the normal to the bc plane": 5.5, "at 14° from c": 8.9, "along b": 18}, "hole_density_of_states_mass_mₑ": 11, "effective_density_of_valence_states_at_300_K_per_cm3": 9.6e+20, "valence_top_at": "zone-boundary point k = (1, 0, −0.5)", "distance_to_the_next_valence_band_eV": 0.42}, "ground_state": {"method": "r²SCAN", "program": "dft", "energy_above_hull_meV_per_atom": 6, "magnetic_order": "none"}, "run_times": {"this_property": ["r²SCAN single point with band energies, 2 runs (9 atoms, 72 k-points): 6 s (bands at 2 k-points) and 13 s (bands at 105 k-points) on 4 vCPUs (Intel Xeon).", "r²SCAN single point with band energies, 4 runs (9 atoms, 72 k-points): from 6 s (bands at 296 k-points) to 9 s (bands at 320 k-points) on 16 vCPUs (Intel Xeon), summing to 29 s.", "BoltzTraP2, band interpolation and Boltzmann transport (9 atoms, 4 bands, 621 irreducible k-points): 8 s on 4 vCPUs (AMD EPYC).", "Together these used 9.5 vCPU-minutes."]}}